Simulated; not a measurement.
{"formula": "ZnS", "space_group": "P3m1", "property": "Bader charges", "method": {"name": "r²SCAN, with Bader's analysis of the density", "program": "our DFT code", "known_error": "In our tests on over 100 crystals, our DFT code's and VASP's mean charges of an element differed by 0.01 e in the median, and by about 0.3 e at most, in perchlorates, where our DFT code's match a calculation with all the electrons."}, "notes": ["A Bader charge is not an oxidation state: in a salt it's usually smaller, and in an alloy it also counts how the atoms share the space.", "Our own script averages the atoms' charges, and gives any maximum of the density on a bond between two like atoms of a non-metal or metalloid to those atoms.", "The remaining notes are on the crystal's structure and ground state.", "The gap in r²SCAN is typically 20 to 30% too narrow, by our tests."], "values": {"mean_charges_e": {"Zn": 0.97, "S": -0.97}, "mean_basin_volumes_Å3": {"Zn": 13.1, "S": 26.0}}, "structure": {"cell": {"a": 3.81, "c": 80.954}, "sites": [["Zn", "1a", 0, 0, 0], ["Zn", "1a", 0, 0, 0.077], ["Zn", "1a", 0, 0, 0.1923], ["Zn", "1a", 0, 0, 0.2693], ["Zn", "1a", 0, 0, 0.3846], ["Zn", "1a", 0, 0, 0.5], ["Zn", "1a", 0, 0, 0.6154], ["Zn", "1a", 0, 0, 0.7308], ["Zn", "1a", 0, 0, 0.8462], ["Zn", "1b", "1/3", "2/3", 0.1154], ["Zn", "1b", "1/3", "2/3", 0.2308], ["Zn", "1b", "1/3", "2/3", 0.3462], ["Zn", "1b", "1/3", "2/3", 0.4615], ["Zn", "1b", "1/3", "2/3", 0.5385], ["Zn", "1b", "1/3", "2/3", 0.6923], ["Zn", "1b", "1/3", "2/3", 0.7693], ["Zn", "1b", "1/3", "2/3", 0.8846], ["Zn", "1b", "1/3", "2/3", 0.9616], ["Zn", "1c", "2/3", "1/3", 0.0385], ["Zn", "1c", "2/3", "1/3", 0.1539], ["Zn", "1c", "2/3", "1/3", 0.3077], ["Zn", "1c", "2/3", "1/3", 0.423], ["Zn", "1c", "2/3", "1/3", 0.5769], ["Zn", "1c", "2/3", "1/3", 0.6539], ["Zn", "1c", "2/3", "1/3", 0.8077], ["Zn", "1c", "2/3", "1/3", 0.9231], ["S", "1a", 0, 0, 0.0482], ["S", "1a", 0, 0, 0.1635], ["S", "1a", 0, 0, 0.2405], ["S", "1a", 0, 0, 0.3558], ["S", "1a", 0, 0, 0.4711], ["S", "1a", 0, 0, 0.5865], ["S", "1a", 0, 0, 0.7019], ["S", "1a", 0, 0, 0.8173], ["S", "1a", 0, 0, 0.9712], ["S", "1b", "1/3", "2/3", 0.0866], ["S", "1b", "1/3", "2/3", 0.2019], ["S", "1b", "1/3", "2/3", 0.3173], ["S", "1b", "1/3", "2/3", 0.4327], ["S", "1b", "1/3", "2/3", 0.5097], ["S", "1b", "1/3", "2/3", 0.6635], ["S", "1b", "1/3", "2/3", 0.7405], ["S", "1b", "1/3", "2/3", 0.8558], ["S", "1b", "1/3", "2/3", 0.9328], ["S", "1c", "2/3", "1/3", 0.0096], ["S", "1c", "2/3", "1/3", 0.125], ["S", "1c", "2/3", "1/3", 0.2789], ["S", "1c", "2/3", "1/3", 0.3942], ["S", "1c", "2/3", "1/3", 0.5481], ["S", "1c", "2/3", "1/3", 0.6251], ["S", "1c", "2/3", "1/3", 0.7789], ["S", "1c", "2/3", "1/3", 0.8942]], "relaxed_in": "r²SCAN", "starting_structure": "a calculated one from the Materials Project"}, "ground_state": {"method": "r²SCAN", "program": "our DFT code", "energy_above_hull_meV_per_atom": 0, "magnetic_order": "none"}, "run_times": {"this_property": ["Our DFT code, r²SCAN single point with Bader charges (52 atoms, 100 k-points): 82 s on 16 vCPUs (Intel Xeon)."]}}